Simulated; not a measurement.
{"formula": "NaBa2CeS4", "space_group": "P2/m", "property": "a calculation that gave no result", "of": {"calculation": "an absorption spectrum", "settings": {"gap": "HSE06", "wavelength": 589, "thickness": 500}}, "method": {"name": "an absorption spectrum, for the crystal as relaxed in r²SCAN+rVV10", "program": "dft"}, "notes": ["The remaining notes are on the crystal's structure and ground state.", "r²SCAN leaves the 4f electron of trivalent Ce at the Fermi level, which can make an insulator a metal. A partly filled 4f shell has several states in r²SCAN, and a calculation can end in one that is up to 0.1 eV per atom above the lowest.", "Beside the open 4f shell of trivalent Ce, Eu or Yb, the gap in r²SCAN+rVV10 usually opens at the 4f levels, and was 4 to 8 times too narrow in our tests on five oxides.", "r²SCAN+rVV10 can choose the wrong magnetic order, or give one to a crystal that really has none."], "caution": "The crystal's structure or ground state is in some doubt; see the notes after the results.", "structure": {"cell": {"a": 7.404, "b": 4.341, "c": 7.46, "beta": 108.84}, "sites": [["Na", "1a", 0, 0, 0], ["Ba", "1f", 0, 0.5, 0.5], ["Ba", "1g", 0.5, 0, 0.5], ["Ce", "1e", 0.5, 0.5, 0], ["S", "2m", 0.2647, 0, 0.7763], ["S", "2n", 0.2575, 0.5, 0.2302]], "relaxed_in": "r²SCAN+rVV10", "starting_structure": "a calculated one from the Alexandria database"}, "ground_state": {"method": "r²SCAN+rVV10", "program": "dft", "energy_above_hull_meV_per_atom": 59, "magnetic_order": "ferromagnetic", "kind_of_order_is_decided_in_this_method": false}, "notes_on_the_results": {"notes": ["The electrons settled in another state when the spectrum was calculated.", "The remaining notes are on the crystal's structure and ground state.", "The magnetic order is undecided, since the lowest states are too close to rank with confidence."]}, "run_times": {"this_calculation": ["r²SCAN+rVV10 single point with independent-particle optics (8 atoms, 200 k-points, 63 empty bands, k·p interpolation between the k-points, spin-polarised): 13 min on 16 vCPUs (Intel Xeon)."]}}